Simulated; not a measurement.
{"formula": "La2PdAu2", "space_group": "C2/m", "property": "Bader charges", "method": {"name": "r²SCAN, with Bader's analysis of the density", "program": "our DFT code", "known_error": "In our tests on over 100 crystals, our DFT code's and VASP's mean charges of an element differed by 0.01 e in the median, and by about 0.3 e at most, in perchlorates, where our DFT code's match a calculation with all the electrons."}, "notes": ["Sites are numbered by element in the order of the structure's list, and are given only where an element's atoms differ by 0.05 e or more.", "A Bader charge is not an oxidation state: in a salt it's usually smaller, and in an alloy it also counts how the atoms share the space.", "Our own script averages the atoms' charges, and gives any maximum of the density on a bond between two like atoms of a non-metal or metalloid to those atoms.", "Electrons between the atoms, as in an electride, count as an atom's unless the density has a maximum there.", "The values leave out spin–orbit coupling."], "values": {"mean_charges_e": {"La": 1.56, "Pd": -0.82, "Au": -1.15}, "charges_of_unlike_sites_e": {"La1": 1.6, "La2": 1.52, "Au1": -0.92, "Au2": -1.37}, "mean_basin_volumes_Å3": {"La": 22.7, "Pd": 22.7, "Au": 28.9}}, "structure": {"cell": {"a": 11.122, "b": 4.18, "c": 11.8, "beta": 113.5}, "sites": [["La", "4i", 0.0314, 0, 0.3493], ["La", "4i", 0.1856, 0, 0.1139], ["Pd", "4i", 0.2948, 0, 0.6919], ["Au", "4i", 0.3617, 0, 0.4321], ["Au", "4i", 0.4601, 0, 0.1098]], "relaxed_in": "r²SCAN", "starting_structure": "a calculated one from the Open Quantum Materials Database"}, "ground_state": {"method": "r²SCAN", "program": "our DFT code", "energy_above_hull_meV_per_atom": 0, "magnetic_order": "none"}, "run_times": {"this_property": ["Our DFT code, r²SCAN single point with Bader charges (10 atoms, 400 k-points): 23 s on 16 vCPUs (AMD EPYC)."]}}